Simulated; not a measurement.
{"formula": "MgVCu4Al2", "space_group": "P4/mmm", "property": "Bader charges", "method": {"name": "r²SCAN, with Bader's analysis of the density", "program": "our DFT code", "known_error": "In our tests on over 100 crystals, our DFT code's and VASP's mean charges of an element differed by 0.01 e in the median, and by about 0.3 e at most, in perchlorates, where our DFT code's match a calculation with all the electrons."}, "notes": ["Sites are numbered by element in the order of the structure's list, and are given only where an element's atoms differ by 0.05 e or more.", "A Bader charge is not an oxidation state: in a salt it's usually smaller, and in an alloy it also counts how the atoms share the space.", "Our own script averages the atoms' charges, and gives any maximum of the density on a bond between two like atoms of a non-metal or metalloid to those atoms.", "Electrons between the atoms, as in an electride, count as an atom's unless the density has a maximum there.", "The remaining notes are on the crystal's structure and ground state.", "r²SCAN can give a metal moments that are too large, or that the real one lacks, and can choose the wrong order."], "structure": {"cell": {"a": 4.176, "c": 6.125}, "sites": [["Mg", "1a", 0, 0, 0], ["V", "1d", 0.5, 0.5, 0.5], ["Cu", "4i", 0, 0.5, 0.2561], ["Al", "1b", 0, 0, 0.5], ["Al", "1c", 0.5, 0.5, 0]], "relaxed_in": "r²SCAN", "starting_structure": "a calculated one from the Open Quantum Materials Database"}, "values": {"mean_charges_e": {"Mg": 1.6, "V": 0.97, "Cu": -1.23, "Al": 1.18}, "charges_of_unlike_sites_e": {"Al1": 1.36, "Al2": 1.01}, "mean_basin_volumes_Å3": {"Mg": 5.2, "V": 10.9, "Cu": 17.8, "Al": 9.7}}, "ground_state": {"method": "r²SCAN", "program": "our DFT code", "energy_above_hull_meV_per_atom": 85, "magnetic_order": "antiferromagnetic"}, "run_times": {"this_property": ["Our DFT code, r²SCAN single point with Bader charges (16 atoms, 400 k-points, spin-polarised): 41 s on 16 vCPUs (AMD EPYC)."]}}